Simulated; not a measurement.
{"step": "Ir(acac)3* → Ir(CH3C(O)CC(CH3)O)(acac)2* + H*", "covered_by": "Al*, 18 in the cell, or 11.2 a nm²", "abbreviations": {"acac": "acetylacetonate, C5H7O2"}, "face": "Ir(111)", "about": "Part of a network of reactions for the thermal atomic layer deposition of Ir on itself. The slab was cut from the crystal at rev-vdW-DF2's lattice (a = 3.859 Å), and is 11.1 Å thick, with its lowest 67% of atoms held. In rev-vdW-DF2's tests of this slab with Cl, CO and an adatom, a finer k-mesh than the energies' moved an energy of adsorption by up to 0.02 eV (1.0%), a wider cell (where the site was the same) by 0.05 eV (2.3%), and more held layers by 0.06 eV (2.9%), where the percentages are of those energies' mean size.", "method": "Plane-wave PAW DFT in our DFT code. rev-vdW-DF2 made the structures and vibrations, from starts that learned potentials proposed, and r²SCAN+rVV10, optB88-vdW and RPBE are single points on those structures. optB88-vdW is close kin to rev-vdW-DF2, so their agreement shows little. RPBE has no dispersion, so it binds large fragments too weakly, to the slab and to each other. A star marks what is adsorbed. Energies are electronic, with no zero-point energy unless they say so. PET-MAD ran with D3 dispersion. The slab is Ir150, with its lowest 100 atoms held, in a cell of 1.61 nm² by 32.5 Å, with a dipole correction. Its k-mesh is 2×2 shifted for structures and 3×3 shifted for energies, which are extrapolated from a Gaussian smearing of 0.2 eV. Each energy had a search for lower electronic states. rev-vdW-DF2's also tested for a magnet, and the other methods have spin only where it found one. In a bond or a structure the slab's atoms are marked (s) and the layer's (l), and z is from the slab's highest atom under the layer alone. Atoms count as bonded within 1.22 times the sum of their covalent radii plus 0.1 Å, and hollows of different stacking aren't told apart. Wavenumbers are with the slab held still, so by the reduced mass the stretch of a bond to one of its atoms is too low, by up to about half where that atom is much the lighter. The layer is held still too, so the stretch of a heavy atom's bond to one of its light atoms can be several times too low. The layer serves as the surface. Its atoms stay near their places in the lowest arrangement found in which all touch the slab, and none of the slab's moves by over about 1.8 Å. Each energy is taken against that layer alone. Whatever the equation names is added to the whole layer. Whether such a layer would form, or last at a process's temperature, isn't tested here. Each reactant and product is at its lowest found, in a cell of its own with the whole layer. But Ir(acac)3* was sought by landing the free molecule, so a lower form may lie behind a barrier. A path may pass through such a form, and the values still count from the given one.", "the_layer_alone_in_rev-vdW-DF2": {"copies_by_their_bonds": {"Al to 3 Ir": 18}, "contacts_of_bonding_length_between_copies": {"Al–Al": 33}}, "search": "The learned potential PET-MAD began 18 scans and 40 guesses with the bonds half made, and refined the lowest. DFT tried 3 of its lowest paths, and a lower one may exist. Moves between sites are taken to be faster than the step.", "known_errors": ["Against 15 barriers of small molecules on Ru, Rh, Ir and NiAl, derived from measurements (three are those of functionals that match molecular beams, one of them RPBE), the mean absolute error was 0.41 eV (46% of the mean size) in rev-vdW-DF2, 0.50 (55%) in r²SCAN+rVV10, 0.35 (39%) in optB88-vdW and 0.16 (18%) in RPBE. On average rev-vdW-DF2 put the 7 from the gas 0.56 eV (77%) too low, the 5 splittings on the surface 0.29 eV (31%) too low and the 3 recombinations 0.28 eV (22%) too high. In rev-vdW-DF2, 29 differences between them of over 0.2 eV (0.87 on average) were 58% off, and 86% had the right sign. So rev-vdW-DF2 missed our pass mark (0.2 eV and 25%, with differences under 50% off and 85% right in sign). RPBE met it. Trends between faces are barely tested. No measured case had a halogen, a precursor or a large ligand, or was on Mo or a silicide.", "In all 26 whole reactions that were checked against tabulated enthalpies (of metal halides, carbonyls and RuO₄), all four methods put the way from the gaseous precursor to the film too far uphill, by a mean 1.6 to 1.9 eV a molecule (47% to 57% of the mean size). Their spread doesn't show this error, and how it's shared among the steps is unknown.", "That check is of clean faces. Among spectators only two values were checked, water's binding among O on Ru and CO's barrier to burning among O on Rh (with 0.44 of a layer, against the measured 0.5), and the mean absolute error was 0.18 eV (20% of the mean size) in rev-vdW-DF2, 0.33 (37%) in r²SCAN+rVV10, 0.18 (21%) in optB88-vdW and 0.27 (30%) in RPBE. These are too few for a pass.", "A lower arrangement may exist. A fragment that is no step's reactant has seldom had such a start.", "Of 161 random states and tops on covered faces, a search twice as long from another seed found one lower by over 0.1 eV for 29 (18%), by 1.12 eV at most, and only a higher one for 25. It found one for 1 of the 2 that had none.", "In 14 random cases with no spin in the narrower cells, VASP's r²SCAN+rVV10 gave the saddles' heights over their two ends within 0.008 eV of this program's on average (1.0% of their mean size), and 0.04 eV at worst."], "outcome": "The top is a saddle that was converged on DFT's forces, with a negative curvature along its mode. DFT relaxations from its two sides gave the structures before and after it. Those could stop at 0.05 eV/Å, so either may be a shelf and no true minimum.", "top_above_the_reactants_eV": {"covered": {"rev-vdW-DF2": 1.32, "r²SCAN+rVV10": 1.41, "optB88-vdW": 1.33, "RPBE": 1.42, "range": "0.10 eV, 7% of their mean size (0.09 eV without RPBE)"}, "clean": {"rev-vdW-DF2": 0.5, "r²SCAN+rVV10": 0.5, "optB88-vdW": 0.57, "RPBE": 0.55}}, "top_above_the_free_molecule_eV": {"covered": {"rev-vdW-DF2": -2.14, "r²SCAN+rVV10": -2.79, "optB88-vdW": -2.52, "RPBE": 1.89, "range": "4.68 eV, 200% of their mean size (0.65 eV without RPBE)", "signs": "differ, but only by RPBE's"}, "clean": {"rev-vdW-DF2": -1.72, "r²SCAN+rVV10": -2.56, "optB88-vdW": -1.65, "RPBE": 2.08}}, "rise_of_the_top_from_the_clean_face_eV": {"rev-vdW-DF2": -0.42, "r²SCAN+rVV10": -0.23, "optB88-vdW": -0.87, "RPBE": -0.19, "range": "0.68 eV, 159% of their mean size (0.64 eV without RPBE)", "signs": "agree"}, "rates": {"about": "By transition-state theory, at kT/h over the highest in free energy of the top and the two sides, with no tunnelling, diffusion or count of equivalent paths. Where two fragments meet, a constant is per site, and is to be multiplied by both coverages. The adsorbate's atoms vibrate harmonically on a rigid slab, with imaginary modes and those under 50 cm⁻¹ raised to that, which understates the entropy of what is loosely bound. They leave out the layer's own vibrations and the entropy of its arrangements. The products apart have no energy here, so no rise to them is counted.", "°C": [200, 300, 400], "forward": {"rev-vdW-DF2_zero_point_change_to_the_top_eV": -0.21, "rev-vdW-DF2_prefactor_over_the_top_at_300_°C_per_s": "5.9e+12", "log10_rate_constant_per_s": {"rev-vdW-DF2": [0.9, 3.0, 4.6], "r²SCAN+rVV10": [-0.1, 2.2, 3.9], "optB88-vdW": [0.7, 2.9, 4.4], "RPBE": [-0.2, 2.1, 3.8], "range": [1.1, 0.9, 0.8], "range_without_RPBE": [1.0, 0.8, 0.7]}}, "from_the_gas": {"about": "Of an ideal gas that is trapped at every collision, and then either leaves or takes this step, on 15 sites a nm².", "collisions_per_site_and_s_at_10_Pa": [3600.0, 3300.0, 3100.0], "log10_chance_per_collision": {"rev-vdW-DF2": [0.0, 0.0, 0.0], "r²SCAN+rVV10": [0.0, 0.0, 0.0], "optB88-vdW": [0.0, 0.0, 0.0], "RPBE": [-28.2, -25.1, -23.0], "range": [28.2, 25.1, 23.0], "range_without_RPBE": [0.0, 0.0, 0.0]}}}, "in_rev-vdW-DF2": {"apart": {"Ir(acac)3*": "C to 1 Al (×6); O to 1 Al (×3)"}, "along_the_path": {"before": {"eV_against_the_top_on_the_structures_mesh": -1.31, "parting_C8–H9_Å": 1.1, "bonded": "C to 1 Al (×6); O to 1 Al (×3)"}, "top": {"eV_against_the_top_on_the_structures_mesh": 0.0, "parting_C8–H9_Å": 1.71, "bonded": "C to 1 Al (×6); O to 1 Al (×3); H to 1 Al"}, "after": {"eV_against_the_top_on_the_structures_mesh": -0.98, "parting_C8–H9_Å": 2.89, "bonded": "Ir to 1 Al; C to 2 Al (×2); O to 1 Al (×3); H to 2 Al; C to 1 Al (×4)"}}, "at_the_top": {"bonds_to_the_slab_Å": {"C6–Al(l)": [2.1], "O7–Al(l)": [1.77], "C8–Al(l)": [2.03], "H9–Al(l)": [2.0], "C22–Al(l)": [2.12], "C24–Al(l)": [2.17], "O29–Al(l)": [1.78], "C36–Al(l)": [2.27], "C38–Al(l)": [2.04], "O43–Al(l)": [1.8]}, "own_bonds_Å": {"C2–C6": 1.53, "Ir1–O7": 2.1, "C6–O7": 1.52, "C6–C8": 1.5, "C8–C10": 1.42, "C10–C11": 1.5, "Ir1–O15": 2.07, "C10–O15": 1.31, "C16–C20": 1.5, "Ir1–O21": 2.04, "C20–O21": 1.27, "C20–C22": 1.46, "C22–C24": 1.53, "C24–C25": 1.52, "Ir1–O29": 2.09, "C24–O29": 1.48, "C30–C34": 1.5, "Ir1–O35": 2.05, "C34–O35": 1.28, "C34–C36": 1.45, "C36–C38": 1.53, "C38–C39": 1.52, "Ir1–O43": 2.06, "C38–O43": 1.49}, "bader_charge_e": -5.43, "bader_charges_e": {"Ir1": 1.41, "C2": 0.02, "C6": -0.21, "O7": -1.22, "C8": -0.67, "C10": 0.67, "C11": 0.0, "O15": -1.04, "C16": 0.0, "C20": 0.77, "O21": -1.05, "C22": -0.53, "C24": -0.12, "C25": 0.02, "O29": -1.24, "C30": 0.01, "C34": 0.76, "O35": -1.05, "C36": -0.47, "C38": -0.16, "C39": 0.02, "O43": -1.24}, "work_function_eV": {"the_layer_alone": 4.57, "with_it": 3.76}, "wavenumbers_cm-1": "1267i 65 68 74 83 89 101 104 115 131 143 153 158 162 167 172 186 194 204 213 226 234 246 250 265 270 273 278 286 289 312 316 318 328 361 371 381 425 435 439 469 473 497 548 560 573 601 630 631 635 645 653 660 705 729 740 743 766 785 793 816 836 901 907 935 946 946 947 968 976 979 991 995 998 1012 1019 1019 1072 1081 1088 1094 1102 1111 1168 1171 1274 1311 1312 1317 1341 1343 1345 1347 1349 1351 1399 1400 1403 1417 1418 1421 1421 1422 1424 1438 1439 1440 1467 1482 2888 2889 2916 2923 2923 2923 2926 2933 2969 2980 2985 2985 2986 2987 2993 2998 2998 3043 3050 3056", "structure_Å": "Ir1 0.00 0.00 4.52; C2 -1.85 3.21 4.90; H3 -2.90 2.92 4.74; H4 -1.83 4.30 5.08; H5 -1.47 2.69 5.79; C6 -1.01 2.90 3.66; O7 -1.12 1.39 3.42; C8 0.44 3.26 3.77; H9 0.35 4.94 3.48; C10 1.12 2.73 4.90; C11 2.32 3.42 5.48; H12 3.13 3.48 4.72; H13 2.70 2.88 6.35; H14 2.08 4.46 5.75; O15 0.75 1.65 5.53; C16 -4.13 -0.40 5.61; H17 -4.91 -0.32 4.84; H18 -4.45 -1.20 6.31; H19 -4.05 0.54 6.16; C20 -2.81 -0.77 5.00; O21 -1.80 -0.15 5.47; C22 -2.81 -1.79 3.96; H23 -3.72 -2.40 4.10; C24 -1.58 -2.68 3.79; C25 -1.31 -3.51 5.04; H26 -2.17 -4.18 5.21; H27 -1.16 -2.88 5.94; H28 -0.42 -4.15 4.91; O29 -0.44 -1.78 3.52; C30 2.05 -3.48 6.02; H31 2.99 -3.34 6.57; H32 2.18 -4.37 5.37; H33 1.24 -3.64 6.73; C34 1.80 -2.26 5.17; O35 0.94 -1.43 5.64; C36 2.61 -2.06 3.99; H37 3.56 -2.61 4.15; C38 2.96 -0.59 3.71; C39 3.67 0.07 4.89; H40 3.95 1.10 4.64; H41 4.60 -0.48 5.11; H42 3.04 0.09 5.79; O43 1.73 0.20 3.42; Al(l) -1.75 3.88 1.94; Al(l) -1.63 1.03 1.76; Al(l) 1.30 3.84 2.02; Al(l) -0.02 6.37 2.13; Al(l) -3.20 -1.35 1.92; Al(l) -1.63 -3.94 2.03; Al(l) -0.05 -1.57 1.80; Al(l) 2.41 -3.17 2.03; Al(l) 3.98 -0.57 1.94; Al(l) 1.47 0.95 1.80"}}, "notes": ["Ir(acac)3* is taken as it lands from the gas, with no full bond from its Ir to the slab. A form with one may be much lower, and may be the one in which it lands on another face.", "In RPBE the reactant lies above the free molecule at this structure, so barriers and rates from that state mean little there."], "notes_on_the_results": {"doubts": ["Ir(acac)3* moves an atom of the slab or the layer by 1.42 Å, so it doesn't simply lie on the face as that was cut.", "The top moves an atom of the slab or the layer by 1.41 Å, so it doesn't simply lie on the face as that was cut."]}, "run_times": ["a search for a fragment's layers with the learned potential PET-MAD (181 atoms): 2,520 s on 16 vCPUs (AMD EPYC).", "anneals by molecular dynamics, and relaxations with a learned potential, and not DFT (168 atoms): 87 s on one shared H100.", "relaxations with a learned potential, and not DFT (168 atoms): 2 s on one shared H100.", "rev-vdW-DF2 relaxation of a slab in our DFT code, 5 runs (168 atoms): 169 to 457 s each on 16 vCPUs (AMD EPYC, Intel Xeon).", "a run of our DFT code that needed more memory, 2 runs (168 atoms): 239 to 335 s each on 16 vCPUs (AMD EPYC).", "rev-vdW-DF2 single point on a slab in our DFT code, with a search for lower electronic states, 3 runs (168 to 211 atoms): 1,179 to 1,501 s each on 32 vCPUs (AMD EPYC, Intel Xeon).", "a search for a fragment's poses with the learned potential PET-MAD (211 atoms): 4,244 s on 16 vCPUs (Intel Xeon).", "a search for a step's saddles with the learned potential PET-MAD (211 atoms): 5,847 s on 16 vCPUs (Intel Xeon).", "rev-vdW-DF2 search for a saddle and its ends in our DFT code, with the learned potential PET-MAD choosing the steps (211 atoms): 3,824 s on 16 vCPUs (AMD EPYC).", "r²SCAN+rVV10 single point on a slab in our DFT code, with a search for lower electronic states (168 atoms): 1,782 s on 16 vCPUs (Intel Xeon).", "optB88-vdW single point on a slab in our DFT code, with a search for lower electronic states (168 atoms): 572 s on 16 vCPUs (Intel Xeon).", "RPBE single point on a slab in our DFT code, with a search for lower electronic states (168 atoms): 230 s on 16 vCPUs (AMD EPYC).", "rev-vdW-DF2 single point on a slab in our DFT code, with a search for lower electronic states (168 atoms): 144 s on 16 vCPUs (AMD EPYC).", "r²SCAN+rVV10 single point on a slab in our DFT code, with a search for lower electronic states (211 atoms): 485 s on 32 vCPUs (AMD EPYC).", "optB88-vdW single point on a slab in our DFT code, with a search for lower electronic states (211 atoms): 154 s on 32 vCPUs (AMD EPYC).", "RPBE single point on a slab in our DFT code, with a search for lower electronic states (211 atoms): 146 s on 32 vCPUs (AMD EPYC).", "rev-vdW-DF2 force constants of an adsorbate by finite differences in our DFT code, 8 runs (211 atoms): 2,044 to 4,614 s each on 16 vCPUs (AMD EPYC, Intel Xeon)."]}